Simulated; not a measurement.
{"formula": "AgCuAl2S4", "space_group": "I-42m", "property": "point defect", "of": {"defect": "Mg on Al's site"}, "method": {"name": "HSE06 supercell at one k-point, with the atoms held where r²SCAN left them after a search in PBEsol, and corrected for its size", "program": "VASP 6.6.1, with our DFT code for the band gap and the permittivities, and pydefect 0.10.1 for the correction"}, "notes": ["Charges from +1 to −1 were calculated, in a supercell of 48 atoms whose images lie 10.1 Å apart. There, at one mean-value k-point, away from Γ, VASP relaxed eight defect structures with PBEsol, and then, with r²SCAN, the best at each charge that the defect held. A relaxation stops, often at its first step in the second functional, once it is predicted to gain under 4 meV more in the first or 8 meV in the second, and that gain is counted. One that runs out of steps may have up to 50 meV left. The size correction (after Kumagai and Oba) uses a static permittivity of 7.4 to 7.9 by axis.", "Only the nearest neighbours are listed, so longer bonds may be left out.", "The remaining notes are on the crystal's structure and ground state.", "r²SCAN puts Cu's and Ag's filled d levels too high, so such a compound's gap is typically 0.6 to 1.1 eV too narrow, and can close."], "caution": "Some of these results are doubtful; see the notes after them.", "values": {"host_band_gap_eV": 2.58, "stable_charges": [0, -1], "transition_levels": [{"charges": "0/-1", "above_valence_band_eV": null, "below_conduction_band_eV": null}]}, "structure": {"cell": {"a": 5.307, "c": 11.192}, "sites": [["Ag", "2a", 0, 0, 0], ["Cu", "2b", 0, 0, 0.5], ["Al", "4d", 0, 0.5, 0.25], ["S", "8i", 0.2329, 0.2329, 0.3651]], "relaxed_in": "r²SCAN", "starting_structure": "a calculated one from the Alexandria database"}, "ground_state": {"method": "r²SCAN", "program": "our DFT code", "energy_above_hull_meV_per_atom": 39, "magnetic_order": "none"}, "notes_on_the_results": {"notes": ["VASP then ran HSE06 on two of the defect's structures and on the perfect cell, with the atoms held. Those are the states that were stable in r²SCAN or might become so, and the hybrid hasn't tested any other charge. The valence-band top is the perfect cell's highest level, moved by r²SCAN's step from its k-point to the true top, and the gap of 2.6 eV is HSE06's by our DFT code.", "A carrier is widely spread in the hybrid. In so small a cell its exchange with itself and the size correction then make its level too deep, so that isn't settled. In our tests such acceptors came out 0.15 to 0.35 eV deeper than measured.", "As the Fermi level rises through the gap, the defect's charge goes from 0 to −1. (0/−1) isn't settled, and came out 0.34 eV above the valence-band top and 2.23 eV below the conduction-band bottom. No positive state was found to be stable in the gap.", "Counting from the valence-band top, the study from r²SCAN's energies, in the same gap, has (0/−1) shallow, about 0.25 eV from the valence-band top by a hydrogen-like model.", "At a charge of −1, it has 4 S at 2.42 Å, where Al had 4 S at 2.28 Å. At a charge of 0, with one unpaired electron, it has 4 S at 2.43 Å, where Al had 4 S at 2.28 Å.", "At a charge of 0 a carrier has a wide orbital, which in so small a cell gains up to 0.14 eV too much by exchange with itself, so it may be bound that much less.", "HSE06 often makes so wide a gap too narrow, by a few tenths of an eV or, in the widest, by over 2 eV, so levels may lie further from one edge or both than is given, and one just inside the true gap may be missed."], "on_the_method": {"known_error": "Only two deep acceptors' levels were checked, which were 0.06 and 0.13 eV deeper than measured."}}, "run_times": {"this_property": ["Our DFT code, r²SCAN single point (8 atoms, 75 k-points): 5 s on 4 vCPUs (Intel Xeon 6975P-C).", "Our DFT code, HSE06 single point with band energies (8 atoms, 75 k-points, bands at 2 k-points): 33 s on 16 vCPUs (AMD EPYC).", "Our DFT code, r²SCAN single point with band energies (8 atoms, 147 k-points, bands at 4 k-points): 4 s on 4 vCPUs (Intel Xeon 6975P-C).", "Our DFT code, r²SCAN DFPT Γ-point phonons, permittivity and Born charges with their ground state (8 atoms, 5×5×5 k-mesh, further k-points of its own for the field's response): 32 s on 16 vCPUs (AMD EPYC).", "pydefect, finite-size charge corrections, 8 runs: 2 to 3 s each on 4 vCPUs, summing to 21 s.", "Its runs, timed or not, include those on the perfect crystal, and the semilocal search for the defect's structures."]}}